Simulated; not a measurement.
{"formula": "Sr4Mn3O8Cl2", "space_group": "I4/mmm", "property": "lattice thermal conductivity", "of": {"temperature_K": 600}, "method": {"name": "the phonons' Boltzmann equation with three-phonon, four-phonon and isotope scattering but none by spins, and wave-like tunnelling between branches, on forces from r²SCAN+U+rVV10", "program": "The DFT code, phono3py 4.13 and FourPhonon 1.3, with our own scripts for the force constants", "known_error": "In our test of r²SCAN near 300 K on 7 crystals with such strongly damped phonons, it was typically a factor of 1.4 from the measured value, and mostly too low. None of those was a metal or a magnet, or held hydrogen."}, "notes": ["The crystal is taken as perfectly ordered, and any mixing of its elements on one kind of site, as in a solid solution, would usually lower the conductivity, and greatly if their masses differ widely.", "The conductivity is a mean over directions, for the perfect lattice as it is at 0 K, whether or not that survives to this temperature.", "The force constants were fitted to the forces in 34 randomly displaced supercells, with Born charges found by perturbation theory with PBEsol+U, on the crystal as relaxed in that, with a U of 3.9 eV on Mn.", "The strongest bonds set the cubic forces' share, which says little of a loosely held atom.", "The carriers' medians are weighted by the heat that each mode carries, and that of the free path needn't be the product of the other two. These medians follow whichever modes still carry the heat, so more scattering can raise them.", "The carriers' speed along a direction is only its part that way, and the figures that name no direction are of the mean.", "Branches are counted from the lowest at each wavevector.", "The phonons' mesh has 486 wavevectors, and a listed mode's share of the heat is that of all its equivalent wavevectors together. The modes nearest Γ also stand for the longer waves that the mesh misses, so their shares, and those of the lowest frequencies, depend on the mesh. The four-phonon rates are sampled at random, so the lifetime and share of a mode that is scattered mostly that way can be far off.", "Tunnelling between branches is in the conductivity, and is left out of the shares of the heat and of the medians.", "An element's sites are numbered in the order in which the structure lists them.", "The heat capacity and the diffusivity too are the vibrations' alone.", "Wavevectors q are in the reciprocal axes of the conventional cell.", "The remaining notes are on the crystal's structure and ground state.", "In our tests on oxides, the gap in r²SCAN with a U missed measured ones by 0.5 eV on average, and was about as often too wide as too narrow.", "r²SCAN+U+rVV10 can choose the wrong magnetic order, or give one to a crystal that really has none."], "caution": "Some of these results are doubtful; see the notes after them.", "values": {"conductivity_W_per_m_K": 2.8, "conductivity_by_axis_W_per_m_K": {"a": 3.7, "b": 3.7, "c": 1.1}, "isotopically_pure_conductivity_W_per_m_K": 2.8, "conductivity_in_100_nm_grains_W_per_m_K": 2.6, "conductivity_by_axis_within_one_100_nm_grain_W_per_m_K": {"a": 3.4, "b": 3.4, "c": 0.97}, "frequency_below_which_heat_is_carried_in_100_nm_grains_cm-1": {"50%": 99, "90%": 338}, "percent_of_heat_by_the_lowest_three_branches_in_100_nm_grains": 39, "lattice_thermal_diffusivity_mm2_per_s": 1.0, "isochoric_heat_capacity_MJ_per_m3_K": 2.83, "heat_carriers": {"median_free_path_nm": 7.8, "median_speed_km_per_s": 3.1, "median_lifetime_ps": 2.6, "percent_of_heat_capacity_that_carries_half_the_heat": 1.7}, "heat_carriers_along_the_best_direction": {"median_speed_km_per_s": 2.7, "median_lifetime_ps": 2.3, "percent_of_heat_capacity_that_carries_half_the_heat": 1.2}, "heat_carriers_along_the_worst_direction": {"median_speed_km_per_s": 1.9, "median_lifetime_ps": 4.8, "percent_of_heat_capacity_that_carries_half_the_heat": 0.14}, "frequency_below_which_heat_is_carried_cm-1": {"50%": 91, "90%": 334}, "percent_of_heat_by_frequency_cm-1": {"0 to 50": 21, "50 to 100": 35, "100 to 150": 13, "150 to 200": 6, "200 to 250": 5, "250 to 300": 7, "300 to 350": 5, "350 to 400": 3, "over 400": 4}, "percent_of_heat_by_branch": {"1": 14, "2": 16, "3": 13, "4": 4, "5": 5, "6": 2, "7 to 51": 45}, "modes_that_carry_the_most_heat": [{"branch": 3, "at": "q = (1/9, 0, 0)", "equivalent_wavevectors": 4, "frequency_cm-1": 64, "speed_km_per_s": 6.1, "lifetime_ps": 6.2, "percent_of_heat": 3.6}, {"branch": 2, "at": "q = (1/9, 0, 1/3)", "equivalent_wavevectors": 8, "frequency_cm-1": 45, "speed_km_per_s": 4.2, "lifetime_ps": 6.6, "percent_of_heat": 3.3}, {"branch": 3, "at": "q = (1/9, 0, 1/3)", "equivalent_wavevectors": 8, "frequency_cm-1": 64, "speed_km_per_s": 5.0, "lifetime_ps": 4.7, "percent_of_heat": 3.3}, {"branch": 1, "at": "q = (1/9, 0, 1/3)", "equivalent_wavevectors": 8, "frequency_cm-1": 33, "speed_km_per_s": 3.1, "lifetime_ps": 8.4, "percent_of_heat": 2.3}, {"branch": 5, "at": "q = (1/9, 0, 2/3)", "equivalent_wavevectors": 8, "frequency_cm-1": 76, "speed_km_per_s": 4.6, "lifetime_ps": 4.8, "percent_of_heat": 2.2}, {"branch": 2, "at": "q = (1/9, 0, 0)", "equivalent_wavevectors": 4, "frequency_cm-1": 43, "speed_km_per_s": 4.3, "lifetime_ps": 7.4, "percent_of_heat": 2.1}, {"branch": 2, "at": "q = (1/9, 0, 2/3)", "equivalent_wavevectors": 8, "frequency_cm-1": 48, "speed_km_per_s": 4.0, "lifetime_ps": 6.2, "percent_of_heat": 2.1}, {"branch": 7, "at": "q = (1/9, 1/9, 1/3)", "equivalent_wavevectors": 8, "frequency_cm-1": 96, "speed_km_per_s": 5.6, "lifetime_ps": 2.6, "percent_of_heat": 1.7}], "heat_capacity_weighted_anharmonic_linewidth_percent_of_frequency": 5.8, "cubic_forces_at_classical_thermal_displacements_percent_of_harmonic": 22, "four_phonon_percent_of_heat_carrying_phonons_scattering": 15, "tunnelling_percent_of_conductivity": 23}, "structure": {"cell": {"a": 3.825, "c": 32.351}, "sites": [["Sr", "4e", 0, 0, 0.3214], ["Sr", "4e", 0, 0, 0.442], ["Mn", "2a", 0, 0, 0], ["Mn", "4e", 0, 0, 0.1201], ["O", "4c", 0, 0.5, 0], ["O", "4e", 0, 0, 0.0591], ["O", "8g", 0, 0.5, 0.1281], ["Cl", "4e", 0, 0, 0.2162]], "relaxed_in": "r²SCAN+U+rVV10 (U = 1.7 eV on Mn)", "starting_structure": "a calculated one from the Materials Project"}, "ground_state": {"method": "r²SCAN+U+rVV10", "program": "dft", "energy_above_hull_meV_per_atom": 0, "magnetic_order": "antiferromagnetic"}, "notes_on_the_results": {"notes": ["The forces are those of the antiferromagnetic state that was calculated, at 0 K. Its spins or orbitals then have less symmetry than the crystal, so the fit averages the force constants over their domains, and misses the harmonic forces by 1.7%. Heat that the spins carry is left out, and so is their scattering of phonons. That scattering would lower the lattice's part, above all where the spins are disordered. In our test at 300 K, MnF₂, MnO and MnTe, and NiO and Fe₂O₃ with a U, came out at 0.7 to 1.4 times their measured conductivities, but Cr₂O₃ at 3.4 times.", "The conductivity would be 16% higher without four-phonon scattering, and 1% lower in the relaxation-time approximation.", "Our own correction for the longest sound waves, which phono3py's mesh samples poorly, gives 7% of the conductivity.", "The grains' walls are taken to scatter every phonon. The conductivity in grains includes 0.64 W/(m K) of tunnelling, which was calculated again with the walls' scattering added to the modes' widths. The values by axis within one grain include tunnelling.", "Tunnelling isn't calculated again for the mean values without four-phonon scattering and with one isotope of each element, but is held at 0.64 W/(m K).", "By the fitted force constants, the lowest optical mode at Γ is 62 cm⁻¹, moving the atoms mostly perpendicular to c, with 54% of its kinetic energy on Sr (47% on Sr1), 21% on Mn (21% on Mn2), 14% on O (14% on O3) and 11% on Cl; and the lowest mode of the waves that double the cell, at the zone-boundary point q = (0, 0, 1), is 27 cm⁻¹, moving the atoms mostly perpendicular to c, with 51% of its kinetic energy on Sr (35% on Sr2 and 17% on Sr1), 26% on Mn (15% on Mn2 and 11% on Mn1) and 20% on O. Under 40 cm⁻¹ the fit can be off by tens of cm⁻¹, and can hide a weak instability. A mode can be low because its atoms are heavy, so these shares needn't show which atom is held most loosely.", "At 600 K its phonons are strongly damped. Heat then also shifts their frequencies, which is left out, and can change the value by a third or more.", "A separate calculation of its harmonic spectrum, by frozen waves, found no imaginary mode at its own wavevectors."]}, "run_times": {"this_property": ["Drawing of randomly displaced supercells: 2 s on 4 vCPUs (AMD EPYC).", "r²SCAN+U+rVV10 single point, 38 runs (spin-polarised): from 58 s (102 atoms, 6 k-points) to 4.5 min (170 atoms, 2×2×2 k-mesh) on 16 vCPUs (AMD EPYC), summing to 66 min.", "PBEsol+U single point, 2 runs (34 atoms, 36 k-points, spin-polarised): 26 to 42 s each on 4 vCPUs (AMD EPYC).", "PBEsol+U single point (34 atoms, 160 k-points, spin-polarised): 73 s on 16 vCPUs (AMD EPYC).", "PBEsol+U search for the lowest filling of the orbitals (34 atoms, 9 k-points, spin-polarised, light settings): 13 s on 4 vCPUs (AMD EPYC).", "PBEsol+U relaxation, 3 runs (34 atoms, spin-polarised): from 22 s (42 k-points, 5 steps) to 27 s (60 k-points, 4 steps) on 16 vCPUs (AMD EPYC), summing to 74 s.", "PBEsol+U single point with band energies, 2 runs (34 atoms, 96 k-points, spin-polarised): 26 s (bands at 17 k-points) and 46 s (bands at 61 k-points) on 16 vCPUs (AMD EPYC).", "PBEsol+U DFPT permittivity and Born charges with their ground state (34 atoms, 60 k-points, further k-points of its own for the field's response, spin-polarised): 2.8 min on 16 vCPUs (AMD EPYC).", "phono3py and FourPhonon, phonon Boltzmann transport with three-phonon scattering and randomly sampled four-phonon processes, after a fit of force constants to given forces (17 atoms, 486 three-phonon q-points): 6.4 min on 16 vCPUs (AMD EPYC).", "Together these used 21 vCPU-hours."]}}